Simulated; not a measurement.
{"formula": "GeSiS3", "space_group": "P2_1/c", "property": "effective masses", "method": {"name": "r²SCAN+rVV10 without spin–orbit coupling or phonons, as the bare bands' conductivity masses, averaged over each edge's carriers at 300 K", "program": "The DFT code and BoltzTraP2 26.3.1", "known_error": "In our tests against HSE06 with spin–orbit coupling, r²SCAN's mean masses were 8% off for the electrons of 12 semiconductors and 13% off for the holes of nine, which were mostly too light."}, "notes": ["The layers lie in the bc plane.", "A carrier's mass is the harmonic mean over directions.", "The distance to the next band is the least at one k-point, among the states within 0.1 eV of the edge.", "Coordinates of k are in the reciprocal axes of the conventional cell.", "The remaining notes are on the crystal's structure and ground state.", "The gap in r²SCAN+rVV10 is typically 20 to 30% too narrow, by our tests."], "structure": {"cell": {"a": 7.05, "b": 10.49, "c": 6.562, "beta": 107.14}, "sites": [["Ge", "4e", 0.1245, 0.0429, 0.2774], ["Si", "4e", 0.3083, 0.7245, 0.4861], ["S", "4e", 0.0492, 0.664, 0.9], ["S", "4e", 0.2169, 0.5295, 0.4398], ["S", "4e", 0.5084, 0.7355, 0.8039]], "relaxed_in": "r²SCAN+rVV10", "starting_structure": "a calculated one from the Alexandria database"}, "values": {"electron_mass_mₑ": 0.62, "electron_masses_by_direction_mₑ": {"at 28° from the normal to the ab plane": 0.56, "along b": 0.58, "at 28° from a": 0.77}, "electron_mass_within_layers_mₑ": 0.61, "electron_density_of_states_mass_mₑ": 0.61, "effective_density_of_conduction_states_at_300_K_per_cm3": 1.2e+19, "conduction_bottom_at": "zone-boundary point k = (0.5, 0, 0)", "distance_to_the_next_conduction_band_eV": 0.63, "hole_mass_mₑ": 1.9, "hole_masses_by_direction_mₑ": {"along b": 1.1, "at 12° from c": 1.7, "at 12° from the normal to the bc plane": 7.3}, "hole_mass_within_layers_mₑ": 1.4, "hole_density_of_states_mass_mₑ": 4.1, "effective_density_of_valence_states_at_300_K_per_cm3": 2.1e+20, "valence_top_at": "near k = (0.32, 0.04, −0.06)", "distance_to_the_next_valence_band_eV": 0.03}, "ground_state": {"method": "r²SCAN+rVV10", "program": "dft", "energy_above_hull_meV_per_atom": 26, "magnetic_order": "none"}, "run_times": {"this_property": ["r²SCAN+rVV10 single point with band energies, 6 runs (20 atoms, 24 k-points): from 11 s (bands at 42 k-points) to 55 s (bands at 320 k-points) on 16 vCPUs, summing to 3.2 min.", "r²SCAN+rVV10 single point with band energies (20 atoms, 24 k-points, bands at 1 k-point): 14 s on 4 vCPUs (AMD EPYC).", "BoltzTraP2, band interpolation and Boltzmann transport (20 atoms, 5 bands, 690 irreducible k-points): 22 s on 4 vCPUs (AMD EPYC).", "Together these used 54 vCPU-minutes."]}}